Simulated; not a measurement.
{"material": "amorphous BaTiO₃ on 4H-SiC", "family": "amorphous insulators on GaN and silicon carbide", "design": {"channel": "4H-SiC", "host": "Ba", "guest": "Ti", "share": 0.5, "nitrogen": 0}, "what": "one periodic stack of amorphous BaTiO₃ and 4H-SiC(0001), with two interfaces", "formula": "Ba18Ti18C120H24O66Si120", "method": "Quenched from the melt with the learned potential PET-MAD, and partly relaxed in r²SCAN with the channel's inner planes held. The barriers use this stack's line-up, HSE06 edges for the channel, and dielectric-dependent PBE0 edges for the vibrating glass. The channel is two mirrored halves, whose backs are capped with hydrogen and face each other across a gap.", "check_against_measurements": {"summary": "Barriers for holes were compared with 18 photoemission values from three groups, mostly of simple oxides on GaN. A change of insulator within one group's values was 0.63 eV off, against 1.03 eV for predicting no change, but among the metal oxides alone it was hardly better than predicting no change. Barriers for electrons failed the same check (1.6 eV off, no better than no change), and oxynitrides, the interface's own dipole and the other properties are unchecked.", "properties": {"barrier for holes": {"bar": "missed, with an error in a change of 0.63 eV, where 0.5 was allowed and predicting no change gives 1.03", "least_change_taken_as_resolved": "0.65 eV"}}, "failed": {"barrier for electrons": "an error in a change of 1.63 eV, against a bar of 0.50 and 1.60 for predicting no change"}}, "known_limit": "Against 12 measured cases on GaN and SiC, ten of this method's conduction edges were within about 0.8 eV, as often high as low. MgO's was about 3 eV too low, and that of an oxide of Al and Ti 1.5 eV too high. So a change in the barrier for electrons between insulators was no better than predicting none.", "caveats": ["By our own rule, a cell is partly crystallised if its cations' strongest Bragg peak is over half a perfect crystal's. Glassy ones have 0.15 to 0.4 of it, and some lie between.", "The hybrid's gaps of these glasses can miss those of real films by about 2 eV either way. Silica's is 9.9 eV against a measured 8.9 (Afanas'ev and Stesmans, 2000), and MgO's barriers on GaN are 2.3 eV for holes and 0.1 for electrons, against a measured 1.2 and 2.8 (Supardan and colleagues, 2019)."], "quench_ps": 13.8, "partly_crystallised": false, "strongest_bragg_peak_of_the_cations": 0.272, "barriers_ev": {"electrons": -0.046, "holes": 2.799}, "r2scan_gap_at_one_k_point_ev": 1.319, "largest_force_left_ev_angstrom": 0.196, "structure_from_learned_potential": {"lattice_angstrom": [[9.228, 5.328, 0.0], [-9.228, 5.328, 0.0], [0.0, 0.0, 46.614]], "sites_fractional": [["Si", 0.9963, 0.498, 0.5893], ["Si", 0.1676, 0.8449, 0.5882], ["Si", 0.0018, 0.0014, 0.5761], ["Si", 0.1609, 0.3282, 0.5886], ["Si", 0.3296, 0.6671, 0.5914], ["Si", 0.341, 0.1699, 0.5882], ["Si", 0.4959, 0.5006, 0.5898], ["Si", 0.6667, 0.8312, 0.5899], ["Si", 0.5004, 0.0002, 0.5861], ["Si", 0.6665, 0.3369, 0.5881], ["Si", 0.835, 0.6707, 0.5887], ["Si", 0.834, 0.1727, 0.5891], ["C", 0.1641, 0.6702, 0.5766], ["C", 0.3362, 0.0035, 0.5734], ["C", 0.1719, 0.1676, 0.5738], ["C", 0.3284, 0.4995, 0.5759], ["C", 0.4998, 0.8317, 0.5756], ["C", 0.5012, 0.3373, 0.5744], ["C", 0.6659, 0.6668, 0.5752], ["C", 0.8335, 0.0032, 0.5753], ["C", 0.6676, 0.1691, 0.5743], ["C", 0.8331, 0.5023, 0.575], ["C", 0.9986, 0.833, 0.5724], ["C", 0.9987, 0.3341, 0.5743], ["Si", 0.1665, 0.6669, 0.5351], ["Si", 0.3342, 0.0006, 0.5336], ["Si", 0.1695, 0.1684, 0.5328], ["Si", 0.3324, 0.5007, 0.535], ["Si", 0.4991, 0.8316, 0.5346], ["Si", 0.5007, 0.3344, 0.5342], ["Si", 0.6656, 0.6658, 0.5347], ["Si", 0.8315, 0.0004, 0.5333], ["Si", 0.6671, 0.1678, 0.5339], ["Si", 0.8329, 0.5001, 0.5344], ["Si", 0.9996, 0.8315, 0.5323], ["Si", 0.9998, 0.3344, 0.5342], ["C", 0.1667, 0.5, 0.5205], ["C", 0.3333, 0.8333, 0.5205], ["C", 0.1667, 1.0, 0.5205], ["C", 0.3333, 0.3333, 0.5205], ["C", 0.5, 0.6667, 0.5205], ["C", 0.5, 0.1667, 0.5205], ["C", 0.6667, 0.5, 0.5205], ["C", 0.8333, 0.8333, 0.5205], ["C", 0.6667, 1.0, 0.5205], ["C", 0.8333, 0.3333, 0.5205], ["C", 0.0, 0.6667, 0.5205], ["C", 0.0, 0.1667, 0.5205], ["Si", 0.1667, 0.5, 0.4799], ["Si", 0.3333, 0.8333, 0.4799], ["Si", 0.1667, 1.0, 0.4799], ["Si", 0.3333, 0.3333, 0.4799], ["Si", 0.5, 0.6667, 0.4799], ["Si", 0.5, 0.1667, 0.4799], ["Si", 0.6667, 0.5, 0.4799], ["Si", 0.8333, 0.8333, 0.4799], ["Si", 0.6667, 1.0, 0.4799], ["Si", 0.8333, 0.3333, 0.4799], ["Si", 0.0, 0.6667, 0.4799], ["Si", 0.0, 0.1667, 0.4799], ["C", 0.1667, 0.6667, 0.4663], ["C", 0.3333, 0.0, 0.4663], ["C", 0.1667, 0.1667, 0.4663], ["C", 0.3333, 0.5, 0.4663], ["C", 0.5, 0.8333, 0.4663], ["C", 0.5, 0.3333, 0.4663], ["C", 0.6667, 0.6667, 0.4663], ["C", 0.8333, 0.0, 0.4663], ["C", 0.6667, 0.1667, 0.4663], ["C", 0.8333, 0.5, 0.4663], ["C", 0.0, 0.8333, 0.4663], ["C", 0.0, 0.3333, 0.4663], ["Si", 0.1667, 0.6667, 0.4258], ["Si", 0.3333, 0.0, 0.4258], ["Si", 0.1667, 0.1667, 0.4258], ["Si", 0.3333, 0.5, 0.4258], ["Si", 0.5, 0.8333, 0.4258], ["Si", 0.5, 0.3333, 0.4258], ["Si", 0.6667, 0.6667, 0.4258], ["Si", 0.8333, 0.0, 0.4258], ["Si", 0.6667, 0.1667, 0.4258], ["Si", 0.8333, 0.5, 0.4258], ["Si", 0.0, 0.8333, 0.4258], ["Si", 0.0, 0.3333, 0.4258], ["C", 1.0, 0.5, 0.4125], ["C", 0.1667, 0.8333, 0.4125], ["C", 0.0, 0.0, 0.4125], ["C", 0.1667, 0.3333, 0.4125], ["C", 0.3333, 0.6667, 0.4125], ["C", 0.3333, 0.1667, 0.4125], ["C", 0.5, 0.5, 0.4125], ["C", 0.6667, 0.8333, 0.4125], ["C", 0.5, 1.0, 0.4125], ["C", 0.6667, 0.3333, 0.4125], ["C", 0.8333, 0.6667, 0.4125], ["C", 0.8333, 0.1667, 0.4125], ["Si", 1.0, 0.5, 0.3718], ["Si", 0.1667, 0.8333, 0.3718], ["Si", 0.0, 0.0, 0.3718], ["Si", 0.1667, 0.3333, 0.3718], ["Si", 0.3333, 0.6667, 0.3718], ["Si", 0.3333, 0.1667, 0.3718], ["Si", 0.5, 0.5, 0.3718], ["Si", 0.6667, 0.8333, 0.3718], ["Si", 0.5, 1.0, 0.3718], ["Si", 0.6667, 0.3333, 0.3718], ["Si", 0.8333, 0.6667, 0.3718], ["Si", 0.8333, 0.1667, 0.3718], ["C", 0.1667, 0.6667, 0.3583], ["C", 0.3333, 0.0, 0.3583], ["C", 0.1667, 0.1667, 0.3583], ["C", 0.3333, 0.5, 0.3583], ["C", 0.5, 0.8333, 0.3583], ["C", 0.5, 0.3333, 0.3583], ["C", 0.6667, 0.6667, 0.3583], ["C", 0.8333, 0.0, 0.3583], ["C", 0.6667, 0.1667, 0.3583], ["C", 0.8333, 0.5, 0.3583], ["C", 0.0, 0.8333, 0.3583], ["C", 0.0, 0.3333, 0.3583], ["H", 0.1667, 0.6667, 0.3354], ["H", 0.3333, 0.0, 0.3354], ["H", 0.1667, 0.1667, 0.3354], ["H", 0.3333, 0.5, 0.3354], ["H", 0.5, 0.8333, 0.3354], ["H", 0.5, 0.3333, 0.3354], ["H", 0.6667, 0.6667, 0.3354], ["H", 0.8333, 0.0, 0.3354], ["H", 0.6667, 0.1667, 0.3354], ["H", 0.8333, 0.5, 0.3354], ["H", 0.0, 0.8333, 0.3354], ["H", 0.0, 0.3333, 0.3354], ["Si", 0.9991, 0.4973, 0.9995], ["Si", 0.1667, 0.8379, 0.9997], ["Si", 0.0027, 0.0046, 0.9993], ["Si", 0.1681, 0.3355, 0.0004], ["Si", 0.333, 0.6681, 1.0], ["Si", 0.334, 0.1687, 0.9989], ["Si", 0.499, 0.5008, 0.9995], ["Si", 0.6611, 0.8354, 0.9993], ["Si", 0.4996, 0.0033, 0.0006], ["Si", 0.6663, 0.3356, 0.9995], ["Si", 0.8333, 0.673, 0.9982], ["Si", 0.831, 0.1681, 0.0001], ["C", 0.1654, 0.6678, 0.0125], ["C", 0.3335, 0.0031, 0.0135], ["C", 0.17, 0.1708, 0.0134], ["C", 0.3338, 0.5024, 0.0135], ["C", 0.4967, 0.8355, 0.0139], ["C", 0.5002, 0.3352, 0.0131], ["C", 0.6643, 0.6689, 0.0126], ["C", 0.831, 0.0009, 0.0128], ["C", 0.666, 0.1693, 0.0136], ["C", 0.8333, 0.5026, 0.0124], ["C", 0.0003, 0.836, 0.0135], ["C", 0.9996, 0.3322, 0.0138], ["Si", 0.1663, 0.6669, 0.0535], ["Si", 0.3331, 0.0006, 0.0539], ["Si", 0.1675, 0.1673, 0.0537], ["Si", 0.3336, 0.5004, 0.0539], ["Si", 0.4994, 0.8336, 0.054], ["Si", 0.5, 0.3336, 0.0537], ["Si", 0.6665, 0.6672, 0.0533], ["Si", 0.8329, 1.0, 0.0535], ["Si", 0.6666, 0.1672, 0.054], ["Si", 0.8333, 0.5007, 0.0533], ["Si", 0.9999, 0.8336, 0.0536], ["Si", 0.9998, 0.3328, 0.054], ["C", 0.1667, 0.5, 0.0674], ["C", 0.3333, 0.8333, 0.0674], ["C", 0.1667, 1.0, 0.0674], ["C", 0.3333, 0.3333, 0.0674], ["C", 0.5, 0.6667, 0.0674], ["C", 0.5, 0.1667, 0.0674], ["C", 0.6667, 0.5, 0.0674], ["C", 0.8333, 0.8333, 0.0674], ["C", 0.6667, 1.0, 0.0674], ["C", 0.8333, 0.3333, 0.0674], ["C", 0.0, 0.6667, 0.0674], ["C", 0.0, 0.1667, 0.0674], ["Si", 0.1667, 0.5, 0.108], ["Si", 0.3333, 0.8333, 0.108], ["Si", 0.1667, 1.0, 0.108], ["Si", 0.3333, 0.3333, 0.108], ["Si", 0.5, 0.6667, 0.108], ["Si", 0.5, 0.1667, 0.108], ["Si", 0.6667, 0.5, 0.108], ["Si", 0.8333, 0.8333, 0.108], ["Si", 0.6667, 1.0, 0.108], ["Si", 0.8333, 0.3333, 0.108], ["Si", 0.0, 0.6667, 0.108], ["Si", 0.0, 0.1667, 0.108], ["C", 0.1667, 0.6667, 0.1216], ["C", 0.3333, 0.0, 0.1216], ["C", 0.1667, 0.1667, 0.1216], ["C", 0.3333, 0.5, 0.1216], ["C", 0.5, 0.8333, 0.1216], ["C", 0.5, 0.3333, 0.1216], ["C", 0.6667, 0.6667, 0.1216], ["C", 0.8333, 0.0, 0.1216], ["C", 0.6667, 0.1667, 0.1216], ["C", 0.8333, 0.5, 0.1216], ["C", 0.0, 0.8333, 0.1216], ["C", 0.0, 0.3333, 0.1216], ["Si", 0.1667, 0.6667, 0.1621], ["Si", 0.3333, 0.0, 0.1621], ["Si", 0.1667, 0.1667, 0.1621], ["Si", 0.3333, 0.5, 0.1621], ["Si", 0.5, 0.8333, 0.1621], ["Si", 0.5, 0.3333, 0.1621], ["Si", 0.6667, 0.6667, 0.1621], ["Si", 0.8333, 0.0, 0.1621], ["Si", 0.6667, 0.1667, 0.1621], ["Si", 0.8333, 0.5, 0.1621], ["Si", 0.0, 0.8333, 0.1621], ["Si", 0.0, 0.3333, 0.1621], ["C", 1.0, 0.5, 0.1754], ["C", 0.1667, 0.8333, 0.1754], ["C", 0.0, 0.0, 0.1754], ["C", 0.1667, 0.3333, 0.1754], ["C", 0.3333, 0.6667, 0.1754], ["C", 0.3333, 0.1667, 0.1754], ["C", 0.5, 0.5, 0.1754], ["C", 0.6667, 0.8333, 0.1754], ["C", 0.5, 1.0, 0.1754], ["C", 0.6667, 0.3333, 0.1754], ["C", 0.8333, 0.6667, 0.1754], ["C", 0.8333, 0.1667, 0.1754], ["Si", 1.0, 0.5, 0.2161], ["Si", 0.1667, 0.8333, 0.2161], ["Si", 0.0, 0.0, 0.2161], ["Si", 0.1667, 0.3333, 0.2161], ["Si", 0.3333, 0.6667, 0.2161], ["Si", 0.3333, 0.1667, 0.2161], ["Si", 0.5, 0.5, 0.2161], ["Si", 0.6667, 0.8333, 0.2161], ["Si", 0.5, 1.0, 0.2161], ["Si", 0.6667, 0.3333, 0.2161], ["Si", 0.8333, 0.6667, 0.2161], ["Si", 0.8333, 0.1667, 0.2161], ["C", 0.1667, 0.6667, 0.2296], ["C", 0.3333, 0.0, 0.2296], ["C", 0.1667, 0.1667, 0.2296], ["C", 0.3333, 0.5, 0.2296], ["C", 0.5, 0.8333, 0.2296], ["C", 0.5, 0.3333, 0.2296], ["C", 0.6667, 0.6667, 0.2296], ["C", 0.8333, 0.0, 0.2296], ["C", 0.6667, 0.1667, 0.2296], ["C", 0.8333, 0.5, 0.2296], ["C", 0.0, 0.8333, 0.2296], ["C", 0.0, 0.3333, 0.2296], ["H", 0.1667, 0.6667, 0.2525], ["H", 0.3333, 0.0, 0.2525], ["H", 0.1667, 0.1667, 0.2525], ["H", 0.3333, 0.5, 0.2525], ["H", 0.5, 0.8333, 0.2525], ["H", 0.5, 0.3333, 0.2525], ["H", 0.6667, 0.6667, 0.2525], ["H", 0.8333, 0.0, 0.2525], ["H", 0.6667, 0.1667, 0.2525], ["H", 0.8333, 0.5, 0.2525], ["H", 0.0, 0.8333, 0.2525], ["H", 0.0, 0.3333, 0.2525], ["O", 0.4789, 0.7776, 0.8205], ["Ba", 0.1531, 0.2102, 0.8808], ["Ba", 0.9776, 0.6355, 0.9298], ["O", 0.6554, 0.3258, 0.9639], ["O", 0.1405, 0.1555, 0.7618], ["O", 0.4884, 0.4975, 0.6242], ["Ba", 0.5916, 0.6117, 0.8793], ["O", 0.8147, 0.5288, 0.7927], ["O", 0.8335, 0.3159, 0.9154], ["Ti", 0.5287, 0.3642, 0.936], ["O", 0.8195, 0.324, 0.7317], ["O", 0.8596, 0.6944, 0.6228], ["O", 0.4205, 0.3066, 0.7095], ["O", 0.2001, 0.769, 0.8045], ["Ti", 0.6646, 0.169, 0.9366], ["O", 0.1732, 0.352, 0.9648], ["O", 0.2688, 0.0455, 0.7317], ["Ti", 0.3264, 0.6101, 0.7271], ["Ti", 0.0622, 0.161, 0.7969], ["O", 0.8655, 0.486, 0.6779], ["Ba", 0.9642, 0.998, 0.6431], ["O", 0.3691, 0.7305, 0.7594], ["Ba", 0.2303, 0.7981, 0.8688], ["O", 0.136, 0.1314, 0.6855], ["O", 0.5128, 0.6433, 0.7102], ["O", 0.3839, 0.3917, 0.9143], ["O", 0.9351, 0.219, 0.7898], ["O", 0.003, 0.5562, 0.873], ["Ba", 0.5394, 0.6128, 0.79], ["Ti", 0.3341, 0.2791, 0.7478], ["O", 0.149, 0.9762, 0.8486], ["O", 0.6693, 0.4895, 0.9146], ["O", 0.6849, 0.8438, 0.6242], ["O", 0.9523, 0.268, 0.8591], ["O", 0.9853, 0.6198, 0.7306], ["O", 0.1789, 0.8527, 0.9646], ["O", 0.1646, 0.4636, 0.9176], ["O", 0.4836, 0.4838, 0.964], ["O", 0.6635, 0.3291, 0.6237], ["O", 0.4911, 0.023, 0.7928], ["Ba", 0.046, 0.8455, 0.7632], ["Ba", 0.5455, 0.0908, 0.7376], ["O", 0.3433, 0.1661, 0.9636], ["Ba", 0.4053, 0.1862, 0.8213], ["O", 0.1603, 0.883, 0.6211], ["Ba", 0.8477, 0.9031, 0.9292], ["Ti", 0.8473, 0.323, 0.6523], ["O", 0.3008, 0.6873, 0.6956], ["O", 0.014, 0.0196, 0.9656], ["Ti", 0.9572, 0.8883, 0.8422], ["Ti", 0.3837, 0.8276, 0.7949], ["O", 0.0011, 0.4797, 0.965], ["Ba", 0.2706, 0.4332, 0.6611], ["Ba", 0.7379, 0.0648, 0.8307], ["O", 0.4991, 0.0088, 0.6218], ["Ti", 0.0044, 0.3148, 0.9401], ["O", 0.6385, 0.0043, 0.9191], ["Ba", 0.9526, 0.1576, 0.7225], ["Ba", 0.6839, 0.5712, 0.66], ["O", 0.7635, 0.7553, 0.7509], ["Ti", 0.2899, 0.1207, 0.6966], ["Ti", 0.8833, 0.368, 0.8752], ["Ba", 0.1228, 0.7098, 0.6571], ["O", 0.3252, 0.6712, 0.6263], ["O", 0.7999, 0.8356, 0.6881], ["O", 0.5045, 0.0078, 0.9649], ["O", 0.9454, 0.9622, 0.8063], ["O", 0.3443, 0.6667, 0.9645], ["O", 0.8638, 0.9434, 0.8653], ["O", 0.3535, 0.4554, 0.7511], ["Ti", 0.5041, 0.152, 0.6433], ["O", 0.9792, 0.4761, 0.6243], ["O", 0.4651, 0.6811, 0.9167], ["Ti", 0.6906, 0.801, 0.7196], ["O", 0.5066, 0.1803, 0.9207], ["O", 0.8328, 0.6839, 0.964], ["O", 0.3746, 0.0445, 0.6735], ["O", 0.4748, 0.2953, 0.77], ["Ti", 0.7597, 0.5047, 0.8294], ["Ti", 0.3291, 0.505, 0.937], ["O", 0.8244, 0.1819, 0.9645], ["O", 0.8506, 0.687, 0.8459], ["O", 0.9858, 0.1748, 0.9193], ["O", 0.3453, 0.8609, 0.9202], ["O", 0.5754, 0.4679, 0.8309], ["O", 0.1281, 0.4597, 0.7279], ["O", 0.3658, 0.1799, 0.6231], ["O", 0.1757, 0.9762, 0.9112], ["O", 0.8319, 0.1772, 0.6241], ["Ba", 0.5413, 0.8676, 0.6637], ["O", 0.1372, 0.2848, 0.6218], ["Ti", 0.4873, 0.8385, 0.9384], ["Ti", 0.2986, 0.0001, 0.9378], ["Ti", 0.9609, 0.462, 0.7106], ["O", 0.2097, 0.2681, 0.8197], ["O", 0.6757, 0.961, 0.723], ["O", 0.7387, 0.3346, 0.8466], ["Ba", 0.0382, 0.4912, 0.7823], ["Ba", 0.7018, 0.4909, 0.7389], ["O", 0.6621, 0.1915, 0.668], ["O", 0.6389, 0.8394, 0.9647], ["O", 0.9765, 0.3249, 0.678]]}, "structure_after_r2scan": {"lattice_angstrom": [[9.228, 5.328, 0.0], [-9.228, 5.328, 0.0], [0.0, 0.0, 46.614]], "sites_fractional": [["Si", 0.9976, 0.4956, 0.5898], ["Si", 0.168, 0.8407, 0.5888], ["Si", 0.0024, 0.0008, 0.5767], ["Si", 0.1622, 0.3263, 0.5887], ["Si", 0.3325, 0.6651, 0.5917], ["Si", 0.3421, 0.168, 0.5884], ["Si", 0.4988, 0.4994, 0.5902], ["Si", 0.6708, 0.8308, 0.5893], ["Si", 0.5015, 0.9981, 0.5862], ["Si", 0.6672, 0.3342, 0.5878], ["Si", 0.8349, 0.6676, 0.5887], ["Si", 0.835, 0.1697, 0.5884], ["C", 0.1657, 0.6677, 0.5772], ["C", 0.3361, 0.0005, 0.574], ["C", 0.173, 0.1661, 0.5739], ["C", 0.3306, 0.4979, 0.5763], ["C", 0.5016, 0.8303, 0.5758], ["C", 0.5019, 0.3356, 0.5746], ["C", 0.6669, 0.6648, 0.5751], ["C", 0.8344, 0.0021, 0.5744], ["C", 0.668, 0.1669, 0.5743], ["C", 0.8345, 0.5001, 0.5752], ["C", 0.9997, 0.8324, 0.5731], ["C", 0.0003, 0.333, 0.5745], ["Si", 0.1668, 0.6665, 0.5353], ["Si", 0.3341, 0.0001, 0.5338], ["Si", 0.1695, 0.1679, 0.5328], ["Si", 0.3327, 0.5003, 0.5352], ["Si", 0.4994, 0.8313, 0.5347], ["Si", 0.5007, 0.334, 0.5343], ["Si", 0.6657, 0.6653, 0.5346], ["Si", 0.832, 0.0002, 0.533], ["Si", 0.6672, 0.1674, 0.5339], ["Si", 0.833, 0.4997, 0.5345], ["Si", 0.9996, 0.8316, 0.5326], ["Si", 0.0001, 0.3342, 0.5342], ["C", 0.1667, 0.5, 0.5205], ["C", 0.3333, 0.8333, 0.5205], ["C", 0.1667, 1.0, 0.5205], ["C", 0.3333, 0.3333, 0.5205], ["C", 0.5, 0.6667, 0.5205], ["C", 0.5, 0.1667, 0.5205], ["C", 0.6667, 0.5, 0.5205], ["C", 0.8333, 0.8333, 0.5205], ["C", 0.6667, 1.0, 0.5205], ["C", 0.8333, 0.3333, 0.5205], ["C", 0.0, 0.6667, 0.5205], ["C", 0.0, 0.1667, 0.5205], ["Si", 0.1667, 0.5, 0.4799], ["Si", 0.3333, 0.8333, 0.4799], ["Si", 0.1667, 1.0, 0.4799], ["Si", 0.3333, 0.3333, 0.4799], ["Si", 0.5, 0.6667, 0.4799], ["Si", 0.5, 0.1667, 0.4799], ["Si", 0.6667, 0.5, 0.4799], ["Si", 0.8333, 0.8333, 0.4799], ["Si", 0.6667, 1.0, 0.4799], ["Si", 0.8333, 0.3333, 0.4799], ["Si", 0.0, 0.6667, 0.4799], ["Si", 0.0, 0.1667, 0.4799], ["C", 0.1667, 0.6667, 0.4663], ["C", 0.3333, 0.0, 0.4663], ["C", 0.1667, 0.1667, 0.4663], ["C", 0.3333, 0.5, 0.4663], ["C", 0.5, 0.8333, 0.4663], ["C", 0.5, 0.3333, 0.4663], ["C", 0.6667, 0.6667, 0.4663], ["C", 0.8333, 0.0, 0.4663], ["C", 0.6667, 0.1667, 0.4663], ["C", 0.8333, 0.5, 0.4663], ["C", 0.0, 0.8333, 0.4663], ["C", 0.0, 0.3333, 0.4663], ["Si", 0.1667, 0.6667, 0.4258], ["Si", 0.3333, 0.0, 0.4258], ["Si", 0.1667, 0.1667, 0.4258], ["Si", 0.3333, 0.5, 0.4258], ["Si", 0.5, 0.8333, 0.4258], ["Si", 0.5, 0.3333, 0.4258], ["Si", 0.6667, 0.6667, 0.4258], ["Si", 0.8333, 0.0, 0.4258], ["Si", 0.6667, 0.1667, 0.4258], ["Si", 0.8333, 0.5, 0.4258], ["Si", 0.0, 0.8333, 0.4258], ["Si", 0.0, 0.3333, 0.4258], ["C", 1.0, 0.5, 0.4125], ["C", 0.1667, 0.8333, 0.4125], ["C", 0.0, 0.0, 0.4125], ["C", 0.1667, 0.3333, 0.4125], ["C", 0.3333, 0.6667, 0.4125], ["C", 0.3333, 0.1667, 0.4125], ["C", 0.5, 0.5, 0.4125], ["C", 0.6667, 0.8333, 0.4125], ["C", 0.5, 1.0, 0.4125], ["C", 0.6667, 0.3333, 0.4125], ["C", 0.8333, 0.6667, 0.4125], ["C", 0.8333, 0.1667, 0.4125], ["Si", 1.0, 0.5, 0.3718], ["Si", 0.1667, 0.8333, 0.3718], ["Si", 0.0, 0.0, 0.3718], ["Si", 0.1667, 0.3333, 0.3718], ["Si", 0.3333, 0.6667, 0.3718], ["Si", 0.3333, 0.1667, 0.3718], ["Si", 0.5, 0.5, 0.3718], ["Si", 0.6667, 0.8333, 0.3718], ["Si", 0.5, 1.0, 0.3718], ["Si", 0.6667, 0.3333, 0.3718], ["Si", 0.8333, 0.6667, 0.3718], ["Si", 0.8333, 0.1667, 0.3718], ["C", 0.1667, 0.6667, 0.3583], ["C", 0.3333, 0.0, 0.3583], ["C", 0.1667, 0.1667, 0.3583], ["C", 0.3333, 0.5, 0.3583], ["C", 0.5, 0.8333, 0.3583], ["C", 0.5, 0.3333, 0.3583], ["C", 0.6667, 0.6667, 0.3583], ["C", 0.8333, 0.0, 0.3583], ["C", 0.6667, 0.1667, 0.3583], ["C", 0.8333, 0.5, 0.3583], ["C", 0.0, 0.8333, 0.3583], ["C", 0.0, 0.3333, 0.3583], ["H", 0.1667, 0.6667, 0.3354], ["H", 0.3333, 0.0, 0.3354], ["H", 0.1667, 0.1667, 0.3354], ["H", 0.3333, 0.5, 0.3354], ["H", 0.5, 0.8333, 0.3354], ["H", 0.5, 0.3333, 0.3354], ["H", 0.6667, 0.6667, 0.3354], ["H", 0.8333, 0.0, 0.3354], ["H", 0.6667, 0.1667, 0.3354], ["H", 0.8333, 0.5, 0.3354], ["H", 0.0, 0.8333, 0.3354], ["H", 0.0, 0.3333, 0.3354], ["Si", 0.9981, 0.4965, 0.9996], ["Si", 0.1653, 0.8354, 0.0], ["Si", 0.001, 0.0029, 0.9995], ["Si", 0.167, 0.3345, 0.0006], ["Si", 0.3326, 0.6666, 0.0002], ["Si", 0.3325, 0.1663, 0.999], ["Si", 0.4976, 0.4987, 0.9997], ["Si", 0.6609, 0.8339, 0.9996], ["Si", 0.4987, 0.0015, 0.001], ["Si", 0.6652, 0.3343, 0.9998], ["Si", 0.8325, 0.6715, 0.9989], ["Si", 0.8304, 0.1669, 0.0003], ["C", 0.165, 0.6663, 0.0125], ["C", 0.3325, 0.0011, 0.0135], ["C", 0.1687, 0.1694, 0.0132], ["C", 0.333, 0.5009, 0.0135], ["C", 0.4964, 0.8341, 0.0139], ["C", 0.4989, 0.3335, 0.013], ["C", 0.6634, 0.6672, 0.0126], ["C", 0.8303, 0.9997, 0.0128], ["C", 0.6653, 0.1681, 0.0136], ["C", 0.8325, 0.5015, 0.0124], ["C", 0.9996, 0.835, 0.0135], ["C", 0.9989, 0.3314, 0.0137], ["Si", 0.1662, 0.6666, 0.0536], ["Si", 0.333, 0.0003, 0.0539], ["Si", 0.1673, 0.1672, 0.0537], ["Si", 0.3334, 0.5001, 0.054], ["Si", 0.4992, 0.8333, 0.0541], ["Si", 0.4997, 0.3333, 0.0537], ["Si", 0.6661, 0.6668, 0.0535], ["Si", 0.8327, 0.9997, 0.0535], ["Si", 0.6664, 0.1669, 0.0541], ["Si", 0.8332, 0.5004, 0.0534], ["Si", 0.9999, 0.8335, 0.0537], ["Si", 0.9997, 0.3325, 0.054], ["C", 0.1667, 0.5, 0.0674], ["C", 0.3333, 0.8333, 0.0674], ["C", 0.1667, 1.0, 0.0674], ["C", 0.3333, 0.3333, 0.0674], ["C", 0.5, 0.6667, 0.0674], ["C", 0.5, 0.1667, 0.0674], ["C", 0.6667, 0.5, 0.0674], ["C", 0.8333, 0.8333, 0.0674], ["C", 0.6667, 1.0, 0.0674], ["C", 0.8333, 0.3333, 0.0674], ["C", 0.0, 0.6667, 0.0674], ["C", 0.0, 0.1667, 0.0674], ["Si", 0.1667, 0.5, 0.108], ["Si", 0.3333, 0.8333, 0.108], ["Si", 0.1667, 1.0, 0.108], ["Si", 0.3333, 0.3333, 0.108], ["Si", 0.5, 0.6667, 0.108], ["Si", 0.5, 0.1667, 0.108], ["Si", 0.6667, 0.5, 0.108], ["Si", 0.8333, 0.8333, 0.108], ["Si", 0.6667, 1.0, 0.108], ["Si", 0.8333, 0.3333, 0.108], ["Si", 0.0, 0.6667, 0.108], ["Si", 0.0, 0.1667, 0.108], ["C", 0.1667, 0.6667, 0.1216], ["C", 0.3333, 0.0, 0.1216], ["C", 0.1667, 0.1667, 0.1216], ["C", 0.3333, 0.5, 0.1216], ["C", 0.5, 0.8333, 0.1216], ["C", 0.5, 0.3333, 0.1216], ["C", 0.6667, 0.6667, 0.1216], ["C", 0.8333, 0.0, 0.1216], ["C", 0.6667, 0.1667, 0.1216], ["C", 0.8333, 0.5, 0.1216], ["C", 0.0, 0.8333, 0.1216], ["C", 0.0, 0.3333, 0.1216], ["Si", 0.1667, 0.6667, 0.1621], ["Si", 0.3333, 0.0, 0.1621], ["Si", 0.1667, 0.1667, 0.1621], ["Si", 0.3333, 0.5, 0.1621], ["Si", 0.5, 0.8333, 0.1621], ["Si", 0.5, 0.3333, 0.1621], ["Si", 0.6667, 0.6667, 0.1621], ["Si", 0.8333, 0.0, 0.1621], ["Si", 0.6667, 0.1667, 0.1621], ["Si", 0.8333, 0.5, 0.1621], ["Si", 0.0, 0.8333, 0.1621], ["Si", 0.0, 0.3333, 0.1621], ["C", 1.0, 0.5, 0.1754], ["C", 0.1667, 0.8333, 0.1754], ["C", 0.0, 0.0, 0.1754], ["C", 0.1667, 0.3333, 0.1754], ["C", 0.3333, 0.6667, 0.1754], ["C", 0.3333, 0.1667, 0.1754], ["C", 0.5, 0.5, 0.1754], ["C", 0.6667, 0.8333, 0.1754], ["C", 0.5, 1.0, 0.1754], ["C", 0.6667, 0.3333, 0.1754], ["C", 0.8333, 0.6667, 0.1754], ["C", 0.8333, 0.1667, 0.1754], ["Si", 1.0, 0.5, 0.2161], ["Si", 0.1667, 0.8333, 0.2161], ["Si", 0.0, 0.0, 0.2161], ["Si", 0.1667, 0.3333, 0.2161], ["Si", 0.3333, 0.6667, 0.2161], ["Si", 0.3333, 0.1667, 0.2161], ["Si", 0.5, 0.5, 0.2161], ["Si", 0.6667, 0.8333, 0.2161], ["Si", 0.5, 1.0, 0.2161], ["Si", 0.6667, 0.3333, 0.2161], ["Si", 0.8333, 0.6667, 0.2161], ["Si", 0.8333, 0.1667, 0.2161], ["C", 0.1667, 0.6667, 0.2296], ["C", 0.3333, 0.0, 0.2296], ["C", 0.1667, 0.1667, 0.2296], ["C", 0.3333, 0.5, 0.2296], ["C", 0.5, 0.8333, 0.2296], ["C", 0.5, 0.3333, 0.2296], ["C", 0.6667, 0.6667, 0.2296], ["C", 0.8333, 0.0, 0.2296], ["C", 0.6667, 0.1667, 0.2296], ["C", 0.8333, 0.5, 0.2296], ["C", 0.0, 0.8333, 0.2296], ["C", 0.0, 0.3333, 0.2296], ["H", 0.1667, 0.6667, 0.2525], ["H", 0.3333, 0.0, 0.2525], ["H", 0.1667, 0.1667, 0.2525], ["H", 0.3333, 0.5, 0.2525], ["H", 0.5, 0.8333, 0.2525], ["H", 0.5, 0.3333, 0.2525], ["H", 0.6667, 0.6667, 0.2525], ["H", 0.8333, 0.0, 0.2525], ["H", 0.6667, 0.1667, 0.2525], ["H", 0.8333, 0.5, 0.2525], ["H", 0.0, 0.8333, 0.2525], ["H", 0.0, 0.3333, 0.2525], ["O", 0.5105, 0.7504, 0.8238], ["Ba", 0.1574, 0.184, 0.8827], ["Ba", 0.9543, 0.6191, 0.9301], ["O", 0.6538, 0.3236, 0.964], ["O", 0.1615, 0.1353, 0.7612], ["O", 0.4968, 0.4966, 0.6249], ["Ba", 0.5818, 0.5955, 0.8779], ["O", 0.8333, 0.4865, 0.7987], ["O", 0.8305, 0.3102, 0.9158], ["Ti", 0.5223, 0.3583, 0.9365], ["O", 0.8482, 0.2901, 0.7316], ["O", 0.858, 0.6873, 0.6229], ["O", 0.4235, 0.2734, 0.7163], ["O", 0.2248, 0.7294, 0.8101], ["Ti", 0.659, 0.1629, 0.9373], ["O", 0.1718, 0.3517, 0.9647], ["O", 0.2549, 0.9698, 0.7294], ["Ti", 0.3571, 0.6153, 0.7269], ["Ti", 0.0797, 0.1321, 0.7969], ["O", 0.8941, 0.4804, 0.681], ["Ba", 0.9804, 0.9736, 0.6428], ["O", 0.3964, 0.7228, 0.7618], ["Ba", 0.2196, 0.7478, 0.8716], ["O", 0.145, 0.1073, 0.6869], ["O", 0.5179, 0.616, 0.7074], ["O", 0.3773, 0.3845, 0.9146], ["O", 0.9576, 0.1969, 0.7902], ["O", 0.945, 0.5197, 0.8641], ["Ba", 0.5906, 0.5954, 0.7947], ["Ti", 0.3538, 0.2836, 0.7532], ["O", 0.1497, 0.9256, 0.8494], ["O", 0.6639, 0.485, 0.9149], ["O", 0.6982, 0.846, 0.6233], ["O", 0.968, 0.2578, 0.8594], ["O", 0.0087, 0.5784, 0.7372], ["O", 0.1748, 0.8456, 0.9648], ["O", 0.1611, 0.4692, 0.9176], ["O", 0.4803, 0.4807, 0.964], ["O", 0.6639, 0.3247, 0.6235], ["O", 0.5075, 0.992, 0.7958], ["Ba", 0.0576, 0.8082, 0.7651], ["Ba", 0.5238, 0.0137, 0.7382], ["O", 0.3418, 0.1618, 0.9636], ["Ba", 0.4284, 0.1578, 0.8266], ["O", 0.1592, 0.8701, 0.6224], ["Ba", 0.8457, 0.9012, 0.9293], ["Ti", 0.8596, 0.3113, 0.6519], ["O", 0.3525, 0.7401, 0.7028], ["O", 0.0101, 0.0167, 0.9657], ["Ti", 0.963, 0.8651, 0.8424], ["Ti", 0.4079, 0.7969, 0.7991], ["O", 0.998, 0.4782, 0.965], ["Ba", 0.2795, 0.4071, 0.6618], ["Ba", 0.7572, 0.0465, 0.8301], ["O", 0.5032, 0.0049, 0.622], ["Ti", 0.0032, 0.3132, 0.9404], ["O", 0.6386, 0.0011, 0.9193], ["Ba", 0.963, 0.1261, 0.723], ["Ba", 0.6942, 0.5463, 0.66], ["O", 0.775, 0.7025, 0.7482], ["Ti", 0.293, 0.091, 0.7005], ["Ti", 0.8721, 0.3309, 0.8755], ["Ba", 0.1486, 0.7053, 0.6586], ["O", 0.3325, 0.6689, 0.6269], ["O", 0.8133, 0.8109, 0.6871], ["O", 0.5034, 0.0047, 0.9649], ["O", 0.956, 0.9353, 0.8054], ["O", 0.3453, 0.6651, 0.9645], ["O", 0.8872, 0.9392, 0.8658], ["O", 0.3766, 0.458, 0.7579], ["Ti", 0.5092, 0.1493, 0.6431], ["O", 0.9826, 0.4734, 0.6251], ["O", 0.4627, 0.677, 0.9161], ["Ti", 0.7034, 0.7621, 0.7187], ["O", 0.5039, 0.1763, 0.9207], ["O", 0.8313, 0.6816, 0.9645], ["O", 0.3881, 0.0417, 0.6741], ["O", 0.4859, 0.2798, 0.7754], ["Ti", 0.7816, 0.4752, 0.8356], ["Ti", 0.3261, 0.5031, 0.937], ["O", 0.824, 0.1798, 0.9646], ["O", 0.8287, 0.6716, 0.8425], ["O", 0.9868, 0.1755, 0.9189], ["O", 0.3448, 0.8576, 0.9201], ["O", 0.591, 0.4289, 0.836], ["O", 0.1736, 0.4555, 0.7193], ["O", 0.3658, 0.1736, 0.6236], ["O", 0.1672, 0.9686, 0.9124], ["O", 0.833, 0.1709, 0.6236], ["Ba", 0.5624, 0.8677, 0.6625], ["O", 0.1395, 0.2822, 0.622], ["Ti", 0.4875, 0.8337, 0.9388], ["Ti", 0.2936, 0.9912, 0.9384], ["Ti", 0.9838, 0.4382, 0.7111], ["O", 0.2181, 0.2283, 0.8218], ["O", 0.6946, 0.9221, 0.7265], ["O", 0.7205, 0.2711, 0.8497], ["Ba", 0.0665, 0.4676, 0.7855], ["Ba", 0.72, 0.4339, 0.744], ["O", 0.6715, 0.1932, 0.6678], ["O", 0.6382, 0.8371, 0.9647], ["O", 0.9799, 0.2954, 0.6771]]}, "definitions": "The barrier for holes is the channel's valence edge less the insulator's, and that for electrons is the insulator's conduction edge less the channel's. By our own rule, the glass's valence edge passes over one filled level for every 20 anions, which in oxides usually puts it 0.2 to 0.7 eV under the highest, and with nitrogen can put it further. Its conduction edge passes over up to as many empty levels that are spread over fewer than ten atoms.", "run_times": ["r²SCAN and HSE06 on the channel's crystal (8 atoms): 8 s on 16 vCPUs (Intel Xeon).", "melt, quench and vibrations of the glass with PET-MAD, 6 runs (100 atoms): 1,839 to 3,179 s each on 4 vCPUs (AMD EPYC).", "r²SCAN relaxation of the glass in the DFT code, 6 runs (100 atoms): 161 to 1,033 s each on 16 vCPUs (AMD EPYC, Intel Xeon).", "levels of the glass in the DFT code, once with HSE06 and twice with dielectric-dependent PBE0, 6 runs (100 atoms): 462 to 707 s each on 16 vCPUs (AMD EPYC, Intel Xeon).", "melt and quench of the insulator on the channel with PET-MAD, 10 runs (270 atoms): 607 to 2,764 s each on 16 vCPUs (AMD EPYC, Intel Xeon).", "r²SCAN relaxation of the stack in the DFT code, 10 runs (366 atoms): 213 to 989 s each on 16 vCPUs (AMD EPYC, Intel Xeon)."]}